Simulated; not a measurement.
{"formula": "Cs2Sc2Sb2S", "space_group": "I4/mmm", "property": "orbital make-up of the electronic states", "method": {"name": "r²SCAN+rVV10, with Löwdin's projections of the states", "program": "our DFT code", "known_error": "In our tests on 61 crystals, our DFT code and VASP agreed within 0.05 eV on a centre and 1 point on a share nine times in ten, but another choice of orbitals often changes a share by 10 to 60% of itself, and typically moves a centre by 0.1 eV, or by 0.3 for an early metal's d and 0.7 for a metal's p."}, "notes": ["Our DFT code projects the states on free atoms' orbitals, made orthogonal by Löwdin's method, and our own script averages over energy, so counts and shares are approximate.", "A shell's centre is the mean energy of the middle 80% of its filled states, over all its element's atoms, and its marks are the means around their 10% and 90% points. Its count includes its share of the bonds, so a formally empty shell has one too.", "Energies are from the Fermi level, and states are counted down to −17 eV. A shell may have gaps between its marks, so its centre is a mean and needn't be a level. Weight in a distant band can pull a mark far out, and the centre too.", "Densities of states are of both spins, and are converged to about 5%, except beside narrow peaks and in dips. Those at the Fermi level are averaged over about 0.1 eV, so beside a steep edge they take in its tail.", "The empty d shell of Cs isn't projected on, though those of Ca, Sr and Ba are. So the other atoms' figures take in part of that weight, and can read up to about a fifth higher than they would beside one of those three.", "The rest of the states lies in shells that aren't named, such as most elements' outer s, or in no orbital, as between the atoms. Most metals' empty p shells aren't projected on, so their neighbours' counts and shares take in part of that weight.", "The d shell of Sc is wide enough to take in part of the neighbours' states, so its weight in the filled states and at the Fermi level can be too high.", "These states are calculated without spin–orbit coupling, which would split Cs 5p and Sb 5p."], "caution": "The crystal's structure or ground state is in some doubt; see the notes after the results.", "values": {"filled_shells": {"Cs 5p": {"electrons_per_atom": 6.0, "centre_eV": -9.75, "lower_mark_eV": -10.1, "upper_mark_eV": -9.2}, "Sc 3d": {"electrons_per_atom": 1.7, "centre_eV": -2.68, "lower_mark_eV": null, "upper_mark_eV": -1.0}, "Sb 5s": {"electrons_per_atom": 1.7, "centre_eV": -8.49, "lower_mark_eV": -9.6, "upper_mark_eV": -7.1}, "Sb 5p": {"electrons_per_atom": 4.3, "centre_eV": -1.61, "lower_mark_eV": -2.9, "upper_mark_eV": -0.4}, "S 3p": {"electrons_per_atom": 4.8, "centre_eV": -4.58, "lower_mark_eV": -5.6, "upper_mark_eV": -3.3}}, "states_at_the_fermi_level_per_eV_per_atom": 0.27, "mean_states_per_eV_per_atom_in_ranges_from_the_fermi_level": {"−1.5 to 0 eV": 0.52, "−0.3 to 0 eV": 0.4, "0 to 0.3 eV": 0.11, "0 to 1.5 eV": 0.53}, "shares_at_the_fermi_level_percent": {"Sb 5p": 75, "Sc 3d": 11, "S 3p": 4, "Sb 5s": 1, "the rest": 9}, "states_at_the_fermi_level_per_eV_per_atom_of_its_element": {"Sc 3d": 0.1, "Sb 5s": 0.009, "Sb 5p": 0.71, "S 3p": 0.082}}, "structure": {"cell": {"a": 4.943, "c": 19.164}, "sites": [["Cs", "4e", 0, 0, 0.1828], ["Sc", "4c", 0, 0.5, 0], ["Sb", "4e", 0, 0, 0.4011], ["S", "2a", 0, 0, 0]], "relaxed_in": "r²SCAN+rVV10", "starting_structure": "a calculated one from the Alexandria database"}, "ground_state": {"method": "r²SCAN+rVV10", "program": "our DFT code", "energy_above_hull_meV_per_atom": 0, "magnetic_order": "none"}, "notes_on_the_results": {"notes": ["Part of Sc 3d lies far down, among the s bands, which pull its lower mark down to −7.8 eV, so that isn't given as a value.", "Within 1.5 eV of the Fermi level the density of states, per eV and atom and averaged over about 0.1 eV, is highest (2.11) at the lower end of that range. Within 1.5 eV of the Fermi level it is lowest (0.094) at +0.20 eV.", "The remaining notes are on the crystal's structure and ground state.", "The crystal's strongest bonds, judged by their lengths, formed layers before its relaxation, and now form a three-dimensional network."]}, "run_times": {"this_property": ["Our DFT code, r²SCAN+rVV10 single point with density of states (7 atoms, 8×8×8 k-mesh, 14×14×14 k-mesh for the density of states): 19 s on 16 vCPUs (AMD EPYC)."]}}